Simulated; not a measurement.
{"formula": "Ba2SrOsO6", "space_group": "I4/m", "property": "magnetic ground state among collinear orders", "method": {"name": "r²SCAN", "program": "dft", "known_error": "On oxides and halides that come out as metals without a U in our tests, it told rightly whether a magnet has a net moment or is an antiferromagnet in 25 of 44, and gave moments to 32 of 38 that have no magnetic order. Its competing phases and elements may have used any of our builds. Put on one zero, their energies agreed within 0.13 meV per atom in nine of ten, but about one magnetic run in fifty ended in another state."}, "notes": ["The moments are spins alone, and a site's is that within a sphere whose radius is about 0.4 of its atom's shortest bond. That holds only a third to three quarters of a 4d or 5d ion's spin.", "A label such as O1 counts that element's sites, in the structure's order.", "The values with spin–orbit coupling rest on a further run, with no atom moved and the spins started along c. All the others leave it out.", "Without a U, r²SCAN can turn an insulating oxide or halide with moments into a metal.", "The magnetic orders were compared without spin–orbit coupling, which is strong on Os, and can change which is lowest.", "r²SCAN can give a metal moments that are too large, or that the real one lacks, and can choose the wrong order."], "caution": "Some of these results are doubtful; see the notes after them.", "values": {"magnetic_order": "antiferromagnetic", "kind_of_order_is_decided_in_this_method": true, "net_moment_μB_per_formula_unit": 0.0, "site_moments_μB": {"Os": [0.85, -0.85], "O1": [0.1, -0.1], "O2": [0.05, -0.05]}, "with_spin_orbit": {"sizes_of_spin_moments_μB": {"Os": 0.79}}, "without_it_on_the_same_k_points": {"sizes_of_spin_moments_μB": {"Os": 0.85}}, "list_of_orders": [{"order": "the ground state's order (spins opposed in none of the Os–Os pairs at 5.99 Å and all at 6.08 Å)", "energy_meV_per_magnetic_atom": -6.1}, {"order": "parallel spins", "energy_meV_per_magnetic_atom": 0}, {"order": "spins opposed in all of the Os–Os pairs at 5.99 Å and half at 6.08 Å", "energy_meV_per_magnetic_atom": 2.3}, {"order": "spins opposed in half of the Os–Os pairs at 5.99 Å and half at 6.08 Å", "energy_meV_per_magnetic_atom": 3.5}]}, "structure": {"cell": {"a": 5.983, "c": 8.736}, "sites": [["Ba", "4d", 0, 0.5, 0.25], ["Sr", "2a", 0, 0, 0], ["Os", "2b", 0, 0, 0.5], ["O", "4e", 0, 0, 0.2752], ["O", "8h", 0.231, 0.3297, 0]], "relaxed_in": "r²SCAN", "starting_structure": "a calculated one from the Open Quantum Materials Database"}, "ground_state": {"method": "r²SCAN", "program": "dft", "energy_above_hull_meV_per_atom": 0}, "notes_on_the_results": {"notes": ["By their coarse meshes of k-points, the list's energies can be several meV off.", "Spins are parallel out to 5.98 Å, and opposed in all of the Os–Os pairs at 6.08 Å and in none at 8.46 Å. The spins form alternating (001) layers, 4.4 Å apart.", "This is the lowest state found from seven collinear starts. The list's distances and energies, per Os, are from rougher runs with fewer k-points, on the structure relaxed from parallel spins. With the two compared states relaxed and with the full k-points, this state lies 6.6 meV per Os below parallel spins. The list leaves out the state without moments, which lies at +399.", "The Os ions lie on a symmetry axis and, by a rough count from the net moment, may have their d level partly filled. Uniform strains that split it led to no clearly lower state, but no run started from a Jahn–Teller distortion that alternates from ion to ion. So r²SCAN could have missed a gap that needs such a distortion, or an order of the orbitals or charges.", "Spin–orbit coupling takes the ground state's density of states at the Fermi level from 0.38 to 0.30 per eV per atom."]}}